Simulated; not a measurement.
{"formula": "Na2Cu2ZrS4", "space_group": "C2/m", "property": "band gap", "method": {"name": "HSE06, without phonons or spin–orbit coupling, but for the values that name the coupling", "program": "our DFT code", "known_error": "In our tests on nine compounds of Cu with an early transition metal, HSE06 was usually too wide, by 0.3 eV on average, and in two such oxides of Ag it was within 0.25."}, "notes": ["The change that spin–orbit coupling makes to the gap is from HSE06 made self-consistent with it."], "values": {"band_gap_eV": 0.73, "gap_type": "direct", "valence_top_at": "Γ", "conduction_bottom_at": "Γ", "least_direct_gap_eV": 0.73, "band_gap_with_spin_orbit_eV": 0.73, "least_direct_gap_with_spin_orbit_eV": 0.73}, "structure": {"cell": {"a": 13.676, "b": 3.728, "c": 7.068, "beta": 112.45}, "sites": [["Na", "4i", 0.138, 0, 0.5591], ["Cu", "4i", 0.32, 0, 0.0116], ["Zr", "2a", 0, 0, 0], ["S", "4i", 0.2045, 0, 0.2008], ["S", "4i", 0.4891, 0, 0.2469]], "relaxed_in": "r²SCAN", "starting_structure": "a calculated one from the Materials Project"}, "ground_state": {"method": "r²SCAN", "program": "our DFT code", "energy_above_hull_meV_per_atom": 1, "band_gap_eV": 0.11, "magnetic_order": "none"}, "repeats": [{"of": "relaxation and ground state", "report": ["VASP relaxed Na₂Cu₂ZrS₄ again in r²SCAN, from our DFT code's structure but with its own starting spins, with VASP's own PAW files and energies of the elements. Our DFT code's values are in brackets.", "It has space group C2/m, with a = 13.665 Å (13.676 Å), b = 3.725 Å (3.728 Å), c = 7.058 Å (7.068 Å), β = 112.49° (112.45°), and no atom shifted by more than 0.004 Å within the cell.", "Formation energy: −1.234 eV per atom (−1.225).", "Volume: 18.44 Å³ per atom (18.50).", "Gap in HSE06: 0.72 eV (0.73).", "Gap in r²SCAN: 0.10 eV (0.11).", "For the gap, VASP ran HSE06 on a coarse k-mesh. Its gap is corrected by the change in our DFT code's from that mesh to the ground state's, which is −0.02 eV."], "run_times": {"this_calculation": ["The learned potential PET-OMat, finite-difference Hessian to precondition DFT's relaxation (9 atoms): 12 s on 4 vCPUs (Intel Xeon).", "Our DFT code, HSE06 single point with band energies (9 atoms, 16 k-points, bands at 1 k-point): 10 s on 16 vCPUs (AMD EPYC)."]}}, {"of": "HSE06 with spin–orbit coupling", "report": ["VASP repeated HSE06 on the ground state's structure, at the same band edges and without spin–orbit coupling, and found a gap of 0.73 eV. It ran on a coarse k-mesh. Its gap is corrected by the change in our DFT code's from that mesh to a finer one, which is −0.02 eV and is included in that figure. In VASP's own runs at those band edges, the coupling moves the gap by under 0.01 eV, to 0.73 eV."], "run_times": {"this_calculation": ["Our DFT code, HSE06 single point with band energies (9 atoms, 16 k-points, bands at 1 k-point): 10 s on 16 vCPUs (AMD EPYC)."]}}], "run_times": {"this_property": ["Our DFT code, HSE06 single point with band energies, 4 runs (9 atoms): from 17 s (108 k-points, bands at 3 k-points) to 37 s (108 k-points, bands at 5 k-points) on 16 vCPUs, summing to 94 s.", "Our DFT code, HSE06 single point, 2 runs (9 atoms): 38 s (72 k-points) and 64 s (108 k-points) on 16 vCPUs (AMD EPYC).", "Our DFT code, r²SCAN+SOC single point with band energies (9 atoms, 80 k-points, with a search for the band edges over many further k-points): 12 s on 16 vCPUs (AMD EPYC).", "Our DFT code, HSE06+SOC single point (9 atoms, 72 k-points): 76 s on 16 vCPUs (AMD EPYC).", "Our DFT code, HSE06+SOC single point with band energies (9 atoms, 72 k-points, bands at 5 k-points): 2.5 min on 16 vCPUs (AMD EPYC).", "Together these used 1.9 vCPU-hours."]}}